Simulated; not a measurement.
{"subject": "A step of wet etching: the Si–Si bond of SiH(SiH₃)(OH)–SiH₃, attacked in water by HF with H₃O⁺, with 3 further water molecules", "context": "The cluster is a free molecule that stands for one site of silicon, with no lattice to hold it. The etchant is met in acidified HF. Clusters and etchants are crossed systematically, so this needn't be a workable etch, and one step's rate isn't a film's etch rate.", "cluster_smiles": "O[SiH:1]([SiH3])[SiH3:2]", "etchant_smiles": "[FH:3].[OH3+]", "numbered_atoms": "1 is the centre, 2 leaves it, and 3 or an atom like it attacks. Protons on N, O, S and halogens are free to move, so the names are of the starting forms.", "total_charge": 1, "method": {"search": "A learned potential (OrbMol-v2), with a correction for the solvent that we fitted to DFT, searched at random for the complexes, intermediates and saddles, with protons passing directly or by way of the other molecules. It kept only paths on which the named etchant breaks the named bond, though a water may bind the centre too, and which leave the cluster's other bonds whole. So an attack by another of the molecules, on another bond or on a capping group may be faster. Most of that search ran on a quicker network that we taught to copy the potential, which then refined the lowest. All structures are closed shells, so no path by way of radicals, or of the solid's own electrons and holes, was searched.", "structures_and_vibrations": "B3LYP-D4 in PySCF, in a C-PCM continuum of water with SMD's radii (but at least 2 Å for metals), then converged the lowest candidates, followed each saddle downhill to both its ends by relaxations in short steps, and gave the vibrations, by differences of its forces. Its basis is def2-SVP on H to F, and def2-TZVP on heavier atoms without the main groups' f functions, with diffuse functions on N, chalcogens and halogens. Every structure, vibration and energy here is from DFT or beyond. ", "energies": "Final energies are single points by PySCF, in the def2-TZVPD basis with density fitting, in SMD's continuum of water at 25 °C, with SMD18's radii for Br and I and at least 2 Å for each metal. Elements past Kr have def2's scalar-relativistic core potentials, and there is no other relativity, no spin–orbit coupling and no counterpoise correction. The second continuum is C-PCM, with 1.2 times the van der Waals radii (1.32 Å for H, and at least 2.4 Å for metals) and no surface tensions. The values in a vacuum are on the same structures. There most ions with two or more negative charges don't bind their last electrons, which only the basis holds in. CCSD(T) is a composite estimate of its basis limit in a vacuum, with ωB97M-V's solvation energy added: Hartree–Fock in quadruple zeta, MP2's correlation extrapolated from triple and quadruple zeta (both by PySCF), and Psi4's DLPNO-CCSD(T) less its local MP2 in triple zeta, with its normal cut-offs, but for a tight one on pairs and looser ones on triples. The bases are jun-cc-pV(n+d)Z for H, B to F and Al to Cl, cc-pwCVnZ for the d block, and aug-cc-pwCVnZ less its highest diffuse shell for the heavier p block, with core potentials from Cu on. The d block's outer cores and the heavier p block's d shells are correlated, and other cores are frozen. On 14 small reactions of ours, the local approximation was 0.014 eV (0.6% of their mean size) from canonical CCSD(T) on average, and at most 0.04 eV (3%), and bound every complex a little too weakly.", "charges_and_bond_orders": "Charges, Wiberg's bond orders (both in intrinsic atomic orbitals) and frontier levels are ωB97M-V's in SMD. Atoms are numbered by their lines in that point's own structure, and angles are in degrees.", "free_energies": "A free energy adds to each method's energy the zero-point and thermal terms of a rigid rotor and harmonic oscillator, with Grimme's free-rotor entropy for soft modes, at 1 mol/L. Each state is the lowest arrangement that was found for it, with no symmetry number or entropy of conformers, so values are for one bond. Changes of conformer and of hydrogen bonds, the moves of protons away from an intermediate's centre or within the reactants' and products' complexes, and a metal's uptake of water are all taken to be fast.", "barriers_and_rates": "The barrier is the largest rise in free energy along the path, from the separate reactants, their complex, or any intermediate that is reached before that rise's top. B3LYP-D4, with estimated thermal terms, judges which minima off the path are so reached. But where such a minimum seemed deep enough to raise the barrier, and its way in lay within about 30 kJ/mol of that top, ωB97M-V at 25 °C settles it for all methods. Every method's barrier is along the path that is lowest by ωB97M-V, which needn't be its own lowest. Rates are Eyring's, with no tunnelling or recrossing. The continuum is that of pure water at 25 °C at every temperature, which is a rough stand-in for a hot or concentrated bath, and its own entropy is counted in the energy. Bringing molecules together costs a gas's entropy here, so a barrier from the separate reactants probably grows too fast with temperature, by roughly 15 kJ/mol in 100 K, and these rates give no reliable activation energy."}, "known_errors": "These calculations missed their check against measurements, in every method. On 31 measured rates of molecules in water, ωB97M-V's barriers are 13 kJ/mol (17%) off on average, which is over a hundredfold in rate. It orders 49 of 53 clearly different pairs of molecules' rates rightly, but its differences are about as far off as the measured ones are large. Against 19 etch rates of Si, Ge and their compounds, each taken as one site's barrier, it's 27 kJ/mol (30%) off, and orders only 16 of 21 clear pairs rightly, so it doesn't predict selectivities. Its 22 activation energies are 30 kJ/mol (51%) too low on average. No molecule tested an oxidation, fluoride's attack on Si, or any bond of Si or Ge but Si–O, and nothing tested HfO₂, ZrO₂, a low-k film or any III–V compound but AlN. For Si–Si and Si–H bonds, ωB97M-V's barriers are 4 kJ/mol (5%) off on average against five etch rates of silicon, in baths with no oxidant. In our own tests, three new searches in place of the one, with an earlier and less thorough way of following them up, moved 102 barriers by 4 kJ/mol (6%) on average, 13 of them by over 10, and by at most 26. Converging and vibrating the structures again in a triple-zeta basis on every atom moved 21 smaller cases' barriers by 1.2 kJ/mol (1.4%) on average, and by at most 4. The forces leave out the grid's response. Adding it, on a finer grid, moved 34 structures' free energies by 0.3 kJ/mol on average (0.4% of a typical barrier), and by at most 3.", "separate_reactants": {"about": "The zero of every level is the cluster alone at 1 mol/L, and the etchant together with its waters at 1 mol/L, each in the continuum. That leaves out the coming together of HF and H₃O⁺ from a dilute bath, whose free energy is +21 kJ/mol by ωB97M-V at 1 mol/L, from three waters round each.", "cluster": {"centre": "Si2", "centre's_charge": 0.7, "centre's_neighbours": [{"atoms": "Si2–Si4", "group": "SiH₃, which leaves", "length_ang": 2.355, "bond_order": 0.96, "charge": 0.35}, {"atoms": "Si2–O1", "group": "OH", "length_ang": 1.676, "bond_order": 0.74, "charge": -0.91, "hydrogen_bonds_accepted": 0, "angle_from_the_leaving_atom": 112}, {"atoms": "Si2–Si3", "group": "SiH₃", "length_ang": 2.355, "bond_order": 0.96, "charge": 0.35, "angle_from_the_leaving_atom": 110}, {"atoms": "Si2–H6", "group": "H", "length_ang": 1.486, "bond_order": 0.93, "charge": -0.14, "angle_from_the_leaving_atom": 109}], "highest_filled_eV": -9.28, "lowest_empty_eV": 0.769}, "etchant_with_its_waters": {"molecules": "HF + H₃O⁺ + 3 H₂O", "highest_filled_eV": -12.274, "imaginary_modes_counted_as_real_per_cm": ["30i"]}}, "mechanism": "associative: the centre takes a new group, and the bond breaks afterwards", "lowest_path_found": [{"point": "the reactants' complex", "molecules": "Si₃H₈O + HF + H₃O⁺ + 3 H₂O", "free_energy_at_25_C_kJ_per_mol": {"ωB97M-V": 21.6, "PBE0-D3(BJ)": 17.1, "r²SCAN-D4": 22.9, "LC-ωPBE-D3(BJ)": 20.3, "CCSD(T)": 21.6, "ωB97M-V in C-PCM": 25.8}, "energy_without_thermal_terms_by_ωB97M-V_kJ_per_mol": -38.4, "centre": "Si2", "centre's_charge": 0.66, "centre's_neighbours": [{"atoms": "Si2–Si4", "group": "SiH₃, which leaves", "length_ang": 2.349, "bond_order": 0.98, "charge": 0.39}, {"atoms": "Si2–O1", "group": "OH", "length_ang": 1.686, "bond_order": 0.71, "charge": -0.86, "hydrogen_bonds_accepted": 1, "angle_from_the_leaving_atom": 107}, {"atoms": "Si2–Si3", "group": "SiH₃", "length_ang": 2.355, "bond_order": 0.96, "charge": 0.35, "angle_from_the_leaving_atom": 112}, {"atoms": "Si2–H11", "group": "H", "length_ang": 1.489, "bond_order": 0.93, "charge": -0.14, "angle_from_the_leaving_atom": 110}], "imaginary_modes_counted_as_real_per_cm": ["20i"]}, {"point": "saddle 1", "what": "Between the two ends of its descents, Si2–F5 forms and H21 moves from F5 to O6.", "unstable_mode_per_cm": "145i", "that_mode_mostly_changes": ["Si2–F5", "F5–H21"], "free_energy_at_25_C_kJ_per_mol": {"ωB97M-V": 79.0, "PBE0-D3(BJ)": 81.8, "CCSD(T)": 88.7, "ωB97M-V in C-PCM": 94.6}, "energy_without_thermal_terms_by_ωB97M-V_kJ_per_mol": 12.2, "centre": "Si2", "centre's_charge": 0.81, "centre's_neighbours": [{"atoms": "Si2–Si4", "group": "SiH₃, which leaves", "length_ang": 2.42, "bond_order": 0.87, "charge": 0.23}, {"atoms": "Si2–O1", "group": "OH", "length_ang": 1.725, "bond_order": 0.64, "charge": -0.82, "hydrogen_bonds_accepted": 1, "angle_from_the_leaving_atom": 98}, {"atoms": "Si2–Si3", "group": "SiH₃", "length_ang": 2.349, "bond_order": 0.95, "charge": 0.33, "angle_from_the_leaving_atom": 96}, {"atoms": "Si2–F5", "group": "F", "length_ang": 2.008, "bond_order": 0.24, "charge": -0.62, "hydrogen_bonds_accepted": 1, "angle_from_the_leaving_atom": 177}, {"atoms": "Si2–H11", "group": "H", "length_ang": 1.486, "bond_order": 0.89, "charge": -0.17, "angle_from_the_leaving_atom": 96}], "other_changing_bonds": [{"atoms": "F5–H21", "length_ang": 1.336, "bond_order": 0.25}, {"atoms": "O6–H21", "length_ang": 1.067, "bond_order": 0.57}]}, {"point": "intermediate 1", "what": "an adduct", "molecules": "Si₃H₈OF⁻ + 2 H₃O⁺ + 2 H₂O", "free_energy_at_25_C_kJ_per_mol": {"ωB97M-V": 64.8, "PBE0-D3(BJ)": 69.3, "r²SCAN-D4": 64.9, "LC-ωPBE-D3(BJ)": 71.3, "CCSD(T)": 73.5, "ωB97M-V in C-PCM": 79.5}, "energy_without_thermal_terms_by_ωB97M-V_kJ_per_mol": -6.4, "centre": "Si2", "centre's_charge": 0.76, "centre's_neighbours": [{"atoms": "Si2–Si4", "group": "SiH₃, which leaves", "length_ang": 2.349, "bond_order": 0.95, "charge": 0.34}, {"atoms": "Si2–O1", "group": "OH", "length_ang": 1.76, "bond_order": 0.6, "charge": -0.79, "hydrogen_bonds_accepted": 2, "angle_from_the_leaving_atom": 119}, {"atoms": "Si2–Si3", "group": "SiH₃", "length_ang": 2.35, "bond_order": 0.95, "charge": 0.35, "angle_from_the_leaving_atom": 120}, {"atoms": "Si2–F5", "group": "F", "length_ang": 1.896, "bond_order": 0.3, "charge": -0.63, "hydrogen_bonds_accepted": 1, "angle_from_the_leaving_atom": 91}, {"atoms": "Si2–H11", "group": "H", "length_ang": 1.539, "bond_order": 0.8, "charge": -0.26, "angle_from_the_leaving_atom": 94}]}, {"point": "saddle 2", "what": "Between the two ends of its descents, H19 moves from O6 to O1.", "unstable_mode_per_cm": "472i", "that_mode_mostly_changes": ["O1–H19", "O6–H19"], "free_energy_at_25_C_kJ_per_mol": {"ωB97M-V": 57.7, "PBE0-D3(BJ)": 61.6, "r²SCAN-D4": 57.1, "LC-ωPBE-D3(BJ)": 63.2, "CCSD(T)": 66.6, "ωB97M-V in C-PCM": 69.9}, "energy_without_thermal_terms_by_ωB97M-V_kJ_per_mol": -6.6, "note": "By ωB97M-V, with the thermal terms, it lies under a neighbouring minimum, and so is no barrier from that side.", "centre": "Si2", "centre's_charge": 0.76, "centre's_neighbours": [{"atoms": "Si2–Si4", "group": "SiH₃, which leaves", "length_ang": 2.349, "bond_order": 0.96, "charge": 0.35}, {"atoms": "Si2–O1", "group": "OH₂", "length_ang": 1.791, "bond_order": 0.55, "charge": -0.73, "hydrogen_bonds_accepted": 1, "angle_from_the_leaving_atom": 119}, {"atoms": "Si2–Si3", "group": "SiH₃", "length_ang": 2.349, "bond_order": 0.95, "charge": 0.36, "angle_from_the_leaving_atom": 120}, {"atoms": "Si2–F5", "group": "F", "length_ang": 1.851, "bond_order": 0.33, "charge": -0.62, "hydrogen_bonds_accepted": 1, "angle_from_the_leaving_atom": 92}, {"atoms": "Si2–H11", "group": "H", "length_ang": 1.538, "bond_order": 0.8, "charge": -0.26, "angle_from_the_leaving_atom": 94}], "other_changing_bonds": [{"atoms": "O1–H19", "length_ang": 1.207, "bond_order": 0.41}, {"atoms": "O6–H19", "length_ang": 1.208, "bond_order": 0.42}]}, {"point": "intermediate 2", "what": "an adduct", "molecules": "Si₃H₉OF + H₃O⁺ + 3 H₂O", "free_energy_at_25_C_kJ_per_mol": {"ωB97M-V": 17.2, "PBE0-D3(BJ)": 30.0, "r²SCAN-D4": 30.7, "LC-ωPBE-D3(BJ)": 24.7, "CCSD(T)": 20.6, "ωB97M-V in C-PCM": 23.7}, "energy_without_thermal_terms_by_ωB97M-V_kJ_per_mol": -47.6, "centre": "Si2", "centre's_charge": 0.68, "centre's_neighbours": [{"atoms": "Si2–Si4", "group": "SiH₃, which leaves", "length_ang": 2.351, "bond_order": 0.98, "charge": 0.37}, {"atoms": "Si2–O1", "group": "OH₂", "length_ang": 2.404, "bond_order": 0.17, "charge": -0.75, "hydrogen_bonds_accepted": 0, "angle_from_the_leaving_atom": 82}, {"atoms": "Si2–Si3", "group": "SiH₃", "length_ang": 2.345, "bond_order": 0.98, "charge": 0.4, "angle_from_the_leaving_atom": 117}, {"atoms": "Si2–F5", "group": "F", "length_ang": 1.717, "bond_order": 0.49, "charge": -0.6, "hydrogen_bonds_accepted": 1, "angle_from_the_leaving_atom": 101}, {"atoms": "Si2–H11", "group": "H", "length_ang": 1.476, "bond_order": 0.93, "charge": -0.14, "angle_from_the_leaving_atom": 118}]}, {"point": "saddle 3", "what": "Between the two ends of its descents, Si2–Si4 breaks, H10 moves from O1 to O8 and H21 moves from O6 to Si4.", "unstable_mode_per_cm": "182i", "that_mode_mostly_changes": ["Si4–H21", "Si2–Si4"], "free_energy_at_25_C_kJ_per_mol": {"ωB97M-V": 108.2, "PBE0-D3(BJ)": 111.3, "r²SCAN-D4": 110.8, "LC-ωPBE-D3(BJ)": 122.5, "CCSD(T)": 122.6, "ωB97M-V in C-PCM": 132.3}, "energy_without_thermal_terms_by_ωB97M-V_kJ_per_mol": 39.8, "centre": "Si2", "centre's_charge": 1.08, "centre's_neighbours": [{"atoms": "Si2–Si4", "group": "SiH₃, which leaves", "length_ang": 2.829, "bond_order": 0.47, "charge": -0.11}, {"atoms": "Si2–O1", "group": "OH", "length_ang": 1.702, "bond_order": 0.65, "charge": -0.83, "hydrogen_bonds_accepted": 1, "angle_from_the_leaving_atom": 92}, {"atoms": "Si2–Si3", "group": "SiH₃", "length_ang": 2.331, "bond_order": 0.96, "charge": 0.32, "angle_from_the_leaving_atom": 84}, {"atoms": "Si2–F5", "group": "F", "length_ang": 1.698, "bond_order": 0.48, "charge": -0.65, "hydrogen_bonds_accepted": 0, "angle_from_the_leaving_atom": 169}, {"atoms": "Si2–H11", "group": "H", "length_ang": 1.48, "bond_order": 0.88, "charge": -0.17, "angle_from_the_leaving_atom": 74}], "other_changing_bonds": [{"atoms": "O1–H10", "length_ang": 1.387, "bond_order": 0.26}, {"atoms": "Si4–H21", "length_ang": 2.479, "bond_order": 0.05}, {"atoms": "O8–H10", "length_ang": 1.08, "bond_order": 0.56}]}, {"point": "the products' complex", "molecules": "Si₂H₅OF + SiH₄ + H₃O⁺ + 3 H₂O", "free_energy_at_25_C_kJ_per_mol": {"ωB97M-V": -100.4, "PBE0-D3(BJ)": -75.0, "r²SCAN-D4": -83.6, "LC-ωPBE-D3(BJ)": -84.8, "CCSD(T)": -99.0, "ωB97M-V in C-PCM": -99.5}, "energy_without_thermal_terms_by_ωB97M-V_kJ_per_mol": -151.9, "centre": "Si2", "centre's_charge": 1.28, "centre's_neighbours": [{"atoms": "Si2–Si4", "group": "SiH₄, which leaves", "length_ang": 4.101, "bond_order": 0, "charge": 0.57}, {"atoms": "Si2–O1", "group": "OH", "length_ang": 1.643, "bond_order": 0.77, "charge": -0.87, "hydrogen_bonds_accepted": 1}, {"atoms": "Si2–Si3", "group": "SiH₃", "length_ang": 2.348, "bond_order": 0.95, "charge": 0.35}, {"atoms": "Si2–F5", "group": "F", "length_ang": 1.633, "bond_order": 0.61, "charge": -0.59, "hydrogen_bonds_accepted": 0}, {"atoms": "Si2–H11", "group": "H", "length_ang": 1.479, "bond_order": 0.88, "charge": -0.18}]}], "barrier": {"at_25_C_kJ_per_mol": {"ωB97M-V": 108.2, "PBE0-D3(BJ)": 111.3, "r²SCAN-D4": 110.8, "LC-ωPBE-D3(BJ)": 122.5, "CCSD(T)": 122.6, "ωB97M-V in C-PCM": 132.3}, "range_over_the_methods_kJ_per_mol": 24.1, "that_range_as_percent_of_ωB97M-V's_barrier": 22, "by_ωB97M-V_it_runs": "from the separate reactants to saddle 3", "its_parts_by_ωB97M-V_kJ_per_mol": {"energy_in_a_vacuum": 152.2, "the_continuum": -112.4, "zero_point_energy": 13.1, "thermal_enthalpy": -0.8, "minus_T_times_entropy": 56.2}, "the_same_rise_by_the_structures'_B3LYP-D4_kJ_per_mol": 126.0}, "rates": [{"celsius": 25, "barrier_by_ωB97M-V_kJ_per_mol": 108.2, "log10_of_the_rate_per_second_with_1_mol_per_L_of_etchant_with_its_parts_together": {"ωB97M-V": -6.2, "PBE0-D3(BJ)": -6.7, "r²SCAN-D4": -6.6, "LC-ωPBE-D3(BJ)": -8.7, "CCSD(T)": -8.7, "ωB97M-V in C-PCM": -10.4}}, {"celsius": 80, "barrier_by_ωB97M-V_kJ_per_mol": 118.7, "log10_of_the_rate_per_second_with_1_mol_per_L_of_etchant_with_its_parts_together": {"ωB97M-V": -4.7, "PBE0-D3(BJ)": -5.1, "r²SCAN-D4": -5.1, "LC-ωPBE-D3(BJ)": -6.8, "CCSD(T)": -6.8, "ωB97M-V in C-PCM": -8.2}}], "another_path": {"mechanism": "associative: the centre takes a new group, and the bond breaks afterwards", "points": ["the reactants' complex", "saddle 1", "intermediate 1", {"point": "saddle 4", "what": "Between the two ends of its descents, Si2–Si4 breaks and H21 moves from O6 to Si4.", "unstable_mode_per_cm": "99i", "that_mode_mostly_changes": ["Si2–Si4", "Si4–H21"], "free_energy_at_25_C_kJ_per_mol": {"ωB97M-V": 111.7, "PBE0-D3(BJ)": 115.7, "r²SCAN-D4": 113.2, "LC-ωPBE-D3(BJ)": 127.9, "CCSD(T)": 122.9, "ωB97M-V in C-PCM": 135.9}, "energy_without_thermal_terms_by_ωB97M-V_kJ_per_mol": 38.6, "centre": "Si2", "centre's_charge": 1.15, "centre's_neighbours": [{"atoms": "Si2–Si4", "group": "SiH₃, which leaves", "length_ang": 3.015, "bond_order": 0.3, "charge": -0.14}, {"atoms": "Si2–O1", "group": "OH", "length_ang": 1.685, "bond_order": 0.68, "charge": -0.85, "hydrogen_bonds_accepted": 1, "angle_from_the_leaving_atom": 92}, {"atoms": "Si2–Si3", "group": "SiH₃", "length_ang": 2.339, "bond_order": 0.95, "charge": 0.33, "angle_from_the_leaving_atom": 84}, {"atoms": "Si2–F5", "group": "F", "length_ang": 1.677, "bond_order": 0.52, "charge": -0.61, "hydrogen_bonds_accepted": 1, "angle_from_the_leaving_atom": 169}, {"atoms": "Si2–H11", "group": "H", "length_ang": 1.477, "bond_order": 0.87, "charge": -0.16, "angle_from_the_leaving_atom": 68}], "other_changing_bonds": [{"atoms": "Si4–H21", "length_ang": 2.233, "bond_order": 0.18}, {"atoms": "O6–H21", "length_ang": 1.037, "bond_order": 0.65}]}, "the products' complex"], "barrier_at_25_C_kJ_per_mol": {"ωB97M-V": 111.7, "PBE0-D3(BJ)": 115.7, "r²SCAN-D4": 113.2, "LC-ωPBE-D3(BJ)": 127.9, "CCSD(T)": 122.9, "ωB97M-V in C-PCM": 135.9}}, "net_reaction": {"about": "That bond's reaction with the neutral reagent, between separate molecules in the continuum with no explicit water, each at 1 mol/L but for water, which is pure. Against eight measured equilibria, ωB97M-V's net reactions are 28 kJ/mol (109%) too favourable for the four in which HF replaces a borate's OH, and 6 (47%) off on average for the rest. Against the NBS tables (Wagman et al., J. Phys. Chem. Ref. Data 11, Suppl. 2, 1982), ωB97M-V in SMD hydrates a lone HF 14 kJ/mol (43%) too weakly, and a water 4 kJ/mol (16%) too strongly, which by itself makes the side with HF too high.", "smiles": "F + O[SiH]([SiH3])[SiH3] >> O[SiH](F)[SiH3] + [SiH4]", "free_energy_at_25_C_kJ_per_mol": {"ωB97M-V": -144.6, "PBE0-D3(BJ)": -120.4, "r²SCAN-D4": -137.8, "LC-ωPBE-D3(BJ)": -129.0, "CCSD(T)": -138.5, "ωB97M-V in C-PCM": -146.0}, "energy_without_thermal_terms_by_ωB97M-V_kJ_per_mol": -139.3}, "other_saddles_or_held_points": {"about": "These are the structures' own B3LYP-D4 energies, with no thermal terms, above the reactants' complex. None is on the paths above.", "list": [{"between": ["the reactants' complex", "a side reaction's product"], "is_a_saddle": true, "energy_kJ_per_mol": 36.3, "changing_bonds_ang": ["O–H 1.20", "Si–F 2.30", "F–H 1.18", "O–H 1.17", "O–H 1.02", "O–H 1.22", "O–H 1.57"]}, {"between": ["the reactants' complex", "an adduct"], "is_a_saddle": true, "energy_kJ_per_mol": 40.5, "changing_bonds_ang": ["O–H 1.21", "Si–O 2.44", "O–H 1.20"]}, {"between": ["the products' complex", "an intermediate with the bond broken and a new group on the centre"], "is_a_saddle": true, "energy_kJ_per_mol": 95.7, "changing_bonds_ang": ["O–H 1.24", "O–H 1.17"]}, {"between": ["the reactants' complex", "the products' complex"], "is_a_saddle": true, "energy_kJ_per_mol": 113.3, "changing_bonds_ang": ["Si–Si 3.25", "Si–H 2.09", "O–H 1.09", "O–H 1.05", "O–H 1.48", "O–H 1.34", "O–H 1.11"]}]}, "starts_in_the_search": 8298, "series": ["Si(SiH₃)–SiH₃, with H or OH on the centre, in which what changes is the number of OH groups on the centre", "SiH(SiH₃)(OH)–SiH₃ with each etchant"], "structures_ang": {"the separate cluster": ["O -0.884 -1.201 -1.616", "Si -0.354 0.138 -0.758", "Si -1.498 0.364 1.288", "Si 1.972 0.069 -0.392", "H -0.777 -2.074 -1.207", "H -0.682 1.289 -1.640", "H -1.045 1.600 1.982", "H -2.969 0.446 1.080", "H -1.213 -0.800 2.169", "H 2.719 -0.046 -1.674", "H 2.406 1.311 0.303", "H 2.326 -1.096 0.463"], "the reactants' complex": ["O -1.308 0.323 -0.268", "Si -0.320 1.235 -1.285", "Si 1.832 0.283 -1.376", "Si -0.292 3.425 -0.436", "F 0.305 -2.661 1.900", "O -0.547 -0.252 2.124", "O 1.422 1.260 2.731", "O -2.138 -2.037 -1.268", "O 0.041 -3.350 -0.354", "H -1.665 -0.529 -0.638", "H -0.918 1.225 -2.648", "H 1.757 -1.138 -1.816", "H 2.473 0.321 -0.035", "H 2.688 1.034 -2.332", "H -1.656 4.016 -0.450", "H 0.215 3.432 0.961", "H 0.608 4.261 -1.274", "H 0.200 -2.968 0.883", "H 0.247 0.363 2.361", "H -0.204 -1.197 2.072", "H -0.870 -0.001 1.186", "H 2.144 1.127 2.094", "H 1.175 2.195 2.632", "H -2.259 -2.040 -2.233", "H -2.973 -2.375 -0.904", "H 0.797 -3.061 -0.892", "H -0.757 -2.895 -0.737"], "saddle 1": ["O -0.249 -0.320 1.958", "Si -1.066 -1.464 0.958", "Si -0.381 -1.663 -1.280", "Si 0.076 -3.448 1.741", "F -2.066 0.184 0.394", "O -1.483 2.320 -0.538", "O 0.701 1.892 1.274", "O 2.265 1.434 -0.729", "O 0.155 2.050 -2.407", "H 0.372 -0.700 2.599", "H -2.427 -1.900 1.364", "H 1.022 -1.170 -1.385", "H -0.358 -3.103 -1.665", "H -1.195 -0.935 -2.290", "H 1.494 -3.590 1.281", "H -0.634 -4.663 1.233", "H 0.131 -3.603 3.230", "H -2.280 2.814 -0.799", "H 2.503 0.494 -0.810", "H 1.000 1.872 -1.931", "H -1.759 1.362 -0.154", "H 0.279 0.969 1.556", "H 1.355 1.714 0.506", "H 3.105 1.921 -0.733", "H -0.024 2.436 0.902", "H 0.297 2.870 -2.907", "H -0.836 2.224 -1.368"], "intermediate 1": ["O 0.048 -0.360 1.339", "Si 1.432 0.570 0.777", "Si 3.384 -0.523 0.057", "Si 1.175 2.871 0.383", "F 0.682 0.177 -0.919", "O -0.774 -2.456 0.292", "O -2.368 1.050 0.879", "O -1.713 0.542 -1.517", "O -2.469 -1.988 -1.640", "H 0.088 -0.516 2.297", "H 1.899 0.762 2.231", "H 4.574 -0.032 0.810", "H 3.271 -1.986 0.334", "H 3.684 -0.383 -1.395", "H 0.983 3.272 -1.039", "H 2.376 3.592 0.896", "H 0.003 3.395 1.145", "H -0.713 0.411 -1.348", "H -0.420 -1.535 0.705", "H -0.013 -2.945 -0.071", "H -1.428 -2.293 -0.467", "H -1.569 0.605 1.241", "H -2.283 1.982 1.137", "H -2.077 -0.380 -1.677", "H -2.077 0.829 -0.590", "H -3.393 -2.175 -1.399", "H -2.302 -2.483 -2.460"], "saddle 2": ["O 0.088 -0.448 1.322", "Si 1.461 0.536 0.729", "Si 3.467 -0.497 0.076", "Si 1.162 2.837 0.362", "F 0.710 0.120 -0.912", "O -0.789 -2.449 0.297", "O -2.396 1.076 0.885", "O -1.715 0.528 -1.500", "O -2.551 -1.944 -1.686", "H 0.130 -0.616 2.279", "H 1.884 0.723 2.195", "H 4.618 0.153 0.765", "H 3.458 -1.928 0.500", "H 3.743 -0.478 -1.388", "H 0.993 3.251 -1.059", "H 2.337 3.570 0.915", "H -0.039 3.322 1.104", "H -0.723 0.381 -1.349", "H -0.350 -1.428 0.769", "H -0.059 -2.973 -0.076", "H -1.435 -2.287 -0.446", "H -1.642 0.622 1.312", "H -2.297 2.012 1.122", "H -2.102 -0.391 -1.667", "H -2.068 0.820 -0.571", "H -3.482 -2.101 -1.455", "H -2.403 -2.414 -2.523"], "intermediate 2": ["O 2.150 -0.793 1.683", "Si 0.208 -1.360 0.385", "Si 0.404 -3.372 1.574", "Si -0.709 0.468 1.544", "F -1.048 -1.684 -0.740", "O -1.384 0.439 -2.362", "O 2.892 1.335 0.158", "O 0.714 1.830 -1.755", "O -3.373 1.716 -1.467", "H 2.113 -0.559 2.623", "H 1.268 -1.084 -0.603", "H -0.768 -4.252 1.320", "H 1.636 -4.100 1.170", "H 0.476 -3.091 3.031", "H -2.138 0.663 1.175", "H 0.025 1.725 1.245", "H -0.633 0.220 3.007", "H -1.319 -0.416 -1.866", "H -0.548 0.993 -2.145", "H 0.399 2.658 -1.352", "H -2.217 0.950 -1.996", "H 2.510 0.002 1.210", "H 3.690 1.161 -0.365", "H 1.171 2.110 -2.566", "H 2.180 1.456 -0.504", "H -4.212 1.456 -1.883", "H -3.488 1.529 -0.520"], "saddle 3": ["O 1.301 -0.535 0.786", "Si 2.132 0.283 -0.454", "Si 1.594 2.513 -0.867", "Si 0.087 -0.242 -2.338", "F 3.561 0.517 0.434", "O -1.763 0.701 0.401", "O -2.549 -1.746 0.707", "O -0.059 -2.589 0.679", "O -0.195 1.118 2.385", "H 0.541 -1.691 0.689", "H 2.712 -0.666 -1.431", "H 2.509 3.522 -0.249", "H 1.600 2.749 -2.335", "H 0.226 2.786 -0.352", "H 0.039 -1.750 -2.463", "H -1.373 0.095 -2.600", "H 0.710 0.152 -3.656", "H -1.183 0.920 1.221", "H 0.096 2.036 2.514", "H -2.145 -0.235 0.538", "H -1.148 0.633 -0.374", "H -3.029 -1.943 1.530", "H 0.879 0.033 1.474", "H 0.123 -3.077 -0.145", "H -3.116 -2.070 -0.015", "H -1.035 -2.327 0.670", "H -0.514 0.812 3.251"], "the products' complex": ["O 1.160 -0.277 0.666", "Si 2.439 0.184 -0.257", "Si 2.145 2.443 -0.820", "Si -0.973 -1.103 -2.133", "F 3.790 0.055 0.651", "O -2.067 2.233 -0.375", "O -1.008 0.862 1.532", "O 0.260 -2.701 1.230", "O -2.116 -1.399 1.918", "H 0.927 -1.233 0.851", "H 2.646 -0.769 -1.369", "H 3.284 2.905 -1.653", "H 0.878 2.605 -1.577", "H 2.081 3.250 0.426", "H -0.124 -2.266 -1.778", "H -1.956 -0.856 -1.054", "H -1.689 -1.386 -3.402", "H -0.117 0.529 1.191", "H -2.355 -1.569 2.843", "H -2.281 3.136 -0.092", "H -1.419 2.342 -1.092", "H -1.548 -0.002 1.711", "H -0.119 0.096 -2.312", "H 0.732 -3.196 1.920", "H -1.446 1.399 0.778", "H 0.215 -3.301 0.467", "H -1.341 -1.979 1.732"], "saddle 4": ["O -0.274 -1.644 0.392", "Si 1.090 -1.290 -0.532", "Si 1.661 0.942 -0.935", "Si -0.558 -0.975 -3.037", "F 2.177 -1.680 0.683", "O -2.263 0.682 -0.868", "O -1.488 1.849 1.282", "O -0.550 -0.266 2.570", "O 1.931 -0.146 3.103", "H 0.438 -0.162 2.871", "H 1.407 -2.332 -1.530", "H 2.122 1.084 -2.339", "H 0.501 1.839 -0.710", "H 2.766 1.393 -0.039", "H -1.010 -2.399 -3.255", "H -1.505 -0.232 -3.957", "H 0.715 -0.934 -3.841", "H -2.645 1.356 -1.463", "H 2.275 -0.718 2.390", "H -1.904 1.160 -0.026", "H -1.513 0.192 -1.391", "H -2.239 2.300 1.705", "H -1.119 -1.708 -0.080", "H -0.508 -0.881 1.760", "H -0.823 2.540 1.113", "H -0.873 0.610 2.201", "H 2.186 -0.582 3.932"]}, "run_times": ["search by a learned potential (OrbMol-v2) plus a model of solvation (27 atoms): 568 s on 32 vCPUs (Intel Xeon).", "convergence of saddles, with the descents to their ends, by B3LYP-D4 in C-PCM water, in PySCF, 11 runs (27 atoms): 59 to 1,695 s each on 8 vCPUs (AMD EPYC, Intel Xeon).", "relaxation of the lowest candidates by B3LYP-D4 in C-PCM water, in PySCF, 5 runs (27 atoms): 45 to 664 s each on 8 vCPUs (AMD EPYC, Intel Xeon).", "vibrations by B3LYP-D4 in C-PCM water, in PySCF, 8 runs (27 atoms): 688 to 961 s each on 16 vCPUs (AMD EPYC, Intel Xeon).", "def2-TZVPD single points in PySCF, in four functionals in SMD water, and in ωB97M-V also in C-PCM and a vacuum, 17 runs (2 to 27 atoms): 11 to 1,018 s each on 4 vCPUs (AMD EPYC).", "search by a learned potential (OrbMol-v2) plus a model of solvation, 2 runs (12 to 15 atoms): 17 to 392 s each on 16 vCPUs (AMD EPYC).", "relaxation of the lowest candidates by B3LYP-D4 in C-PCM water, in PySCF, 5 runs (2 to 15 atoms): 12 to 165 s each on 4 vCPUs (AMD EPYC, Intel Xeon).", "vibrations by B3LYP-D4 in C-PCM water, in PySCF, 5 runs (2 to 15 atoms): 7 to 311 s each on 4 vCPUs (AMD EPYC).", "search by a learned potential (OrbMol-v2) plus a model of solvation, 3 runs (2 to 9 atoms): 11 to 238 s each on 4 vCPUs (AMD EPYC)."]}